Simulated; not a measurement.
{"formula": "Rb2NaFeF6", "space_group": "Fm-3m", "property": "lattice thermal conductivity", "of": {"temperature_K": 600}, "method": {"name": "the phonons' Boltzmann equation with three-phonon, four-phonon and isotope scattering but none by spins, and wave-like tunnelling between branches, on forces from r²SCAN+U", "program": "The DFT code, phono3py 4.13 and FourPhonon 1.3, with our own scripts for the force constants", "known_error": "In our tests near 300 K, some in PBEsol, crystals that were too anharmonic for this method or had imaginary modes came out at 0.3 to 4 times the measured value."}, "notes": ["Wavevectors q are in the reciprocal axes of the conventional cell.", "The remaining notes are on the crystal's structure and ground state.", "In our tests on five chlorides and bromides, the gap in r²SCAN with a U was up to 1.5 eV too narrow. We have tested no fluoride, whose gap may be several eV too narrow.", "r²SCAN+U can choose the wrong magnetic order, or give one to a crystal that really has none."], "caution": "Some of these results are doubtful; see the notes after them.", "values": {"conductivity_W_per_m_K": null}, "structure": {"cell": {"a": 8.444}, "sites": [["Rb", "8c", 0.25, 0.25, 0.25], ["Na", "4a", 0, 0, 0], ["Fe", "4b", 0.5, 0.5, 0.5], ["F", "24e", 0.2694, 0, 0]], "relaxed_in": "r²SCAN+U (U = 2.5 eV on Fe)", "starting_structure": "a measured one from the Crystallography Open Database"}, "ground_state": {"method": "r²SCAN+U", "program": "dft", "energy_above_hull_meV_per_atom": 0, "magnetic_order": "antiferromagnetic"}, "notes_on_the_results": {"notes": ["The conductivity isn't settled, since in displacements as large as thermal motion's at 600 K the cubic forces are 35.8% of the harmonic ones, and we trust force constants of the lattice at rest only up to 30%. The fitted force constants give no imaginary phonon.", "Its phonons' widths are on average 14.8% of their frequencies, where we trust this perturbation theory only up to 8%. Without four-phonon scattering, whose calculated rates are unsure once they are so high, the mean width would be 7.1%. The solution itself came to 1.02 W/(m K), as a mean over directions. That and the figures below may be far off, and count as no values. In our tests, crystals that were too anharmonic mostly came out at 0.4 to 0.9 times their measured conductivities, but CuI at 4 times. The force constants were fitted to the forces in 26 randomly displaced supercells, with Born charges found by perturbation theory with PBEsol+U, on the crystal as relaxed in that, with a U of 3.5 eV on Fe.", "The forces are those of the antiferromagnetic state that was calculated, at 0 K. Its spins then have less symmetry than the crystal, so the fit averages the force constants over their domains, and misses the harmonic forces by 0.6%. Heat that the spins carry is left out, and so is their scattering of phonons. That scattering would lower the lattice's part, above all where the spins are disordered. In our test at 300 K, MnF₂, MnO and MnTe, and NiO and Fe₂O₃ with a U, came out at 0.7 to 1.4 times their measured conductivities, but Cr₂O₃ at 3.4 times.", "The heat capacity is 2.67 MJ/(m³ K). In displacements as large as classical thermal motion's, the cubic forces are 36% of the harmonic ones. The strongest bonds set that figure, which says little of a loosely held atom. Over all the modes, most of which carry little heat, the phonons' widths are on average 14.8% of their frequencies, and would be 7.1% without four-phonon scattering. Four-phonon collisions make 26% of the scattering of those that carry the heat.", "Half of the heat is carried by phonons below 48 cm⁻¹, and nine tenths below 217, in a spectrum that reaches 531 and whose widest gap runs from 314 to 369. Half is carried by free paths of over 7.0 nm, in modes that hold 0.71% of the heat capacity. Half is carried by phonons that are faster than 2.4 km/s, and half by those that live longer than 2.8 ps. These medians follow whichever modes still carry the heat, so more scattering can raise them.", "By frequency, in steps of 50 cm⁻¹ from zero, the shares of the heat are 54, 30, 5, 0, 3 and 4%, with 4% above 300. By branch, counted from the lowest at each wavevector, the first 6 carry 27, 26, 29, 1, 0 and 1%, and the other 24 together 16%.", "These are the 8 modes with the largest shares of the heat on this mesh of 729 wavevectors, each with its number of equivalent wavevectors, its frequency, speed and lifetime, and their joint share: branch 3 at q = (1/9, 1/9, 1/9), ×8, 34 cm⁻¹, 4.3 km/s, 7.0 ps, 10.6%; branch 1 at q = (1/9, 1/9, 1/9), ×8, 20 cm⁻¹, 2.6 km/s, 10 ps, 5.7%; branch 2 at q = (1/9, 1/9, 1/9), ×8, 20 cm⁻¹, 2.6 km/s, 10 ps, 5.7%; branch 3 at q = (2/9, 0, 0), ×6, 40 cm⁻¹, 4.2 km/s, 4.9 ps, 4.9%; branch 3 at q = (2/9, 2/9, 0), ×12, 54 cm⁻¹, 3.8 km/s, 2.9 ps, 3.9%; branch 2 at q = (1/3, 1/9, 1/9), ×24, 37 cm⁻¹, 2.4 km/s, 3.9 ps, 3.7%; branch 3 at q = (1/3, 1/9, 1/9), ×24, 62 cm⁻¹, 3.5 km/s, 1.7 ps, 3.7%; branch 1 at q = (1/3, 1/9, 1/9), ×24, 37 cm⁻¹, 2.3 km/s, 3.8 ps, 3.5%. The modes nearest Γ also stand for the longer waves that the mesh misses, so their shares, and those of the lowest frequencies, depend on the mesh. The four-phonon rates are sampled at random, so the lifetime and share of a mode that is scattered mostly that way can be far off.", "It would be 35% higher without four-phonon scattering, the same with one isotope of each element, and the same by relaxation times, which treat every collision as resisting the flow. Tunnelling between modes gives 33% of it, or 0.34 W/(m K), which is left out of the shares of the heat above. Our own correction for the longest sound waves, which phono3py's mesh samples poorly, gives 11% of the conductivity. In grains of 100 nm, whose walls scatter every phonon, it is 0.94 W/(m K), or 92% as much. That includes 0.34 W/(m K) of tunnelling, which was calculated again with the walls' scattering added to the modes' widths. Of the heat in those grains, tunnelling aside, half is carried below 50 cm⁻¹ and nine tenths below 242, and the lowest three branches carry 79%. Tunnelling isn't calculated again for the mean values without four-phonon scattering and with one isotope of each element, but is held at 0.34 W/(m K).", "By the fitted force constants, the lowest optical mode at Γ is 89 cm⁻¹, with 100% of its kinetic energy on F; and the lowest mode of the waves that double the cell, at L, is 68 cm⁻¹, moving the atoms mostly across the wavevector, with 70% of its kinetic energy on Rb, 19% on F and 11% on Fe. A mode can be low because its atoms are heavy, so these shares needn't show which atom is held most loosely.", "At 600 K its phonons are strongly damped. Heat then also shifts their frequencies, which is left out, and can change the value by a third or more.", "A separate calculation of its harmonic spectrum, by frozen waves, found no imaginary mode at its own wavevectors."]}, "run_times": {"this_property": ["Drawing of randomly displaced supercells: 1 s on 4 vCPUs (AMD EPYC).", "r²SCAN+U single point, 30 runs (spin-polarised): from 12 s (60 atoms, 4 k-points) to 38 s (100 atoms, 4 k-points) on 16 vCPUs (AMD EPYC), summing to 11 min.", "PBEsol+U single point, 2 runs (20 atoms, spin-polarised): 8 s (36 k-points) and 42 s (150 k-points) on 4 vCPUs.", "PBEsol+U relaxation (20 atoms, 36 k-points, spin-polarised, 5 steps): 20 s on 4 vCPUs (AMD EPYC).", "PBEsol+U single point with band energies, 2 runs (20 atoms, 150 k-points, spin-polarised): 15 s (bands at 21 k-points) and 17 s (bands at 65 k-points) on 16 vCPUs (AMD EPYC).", "PBEsol+U DFPT permittivity and Born charges with their ground state (20 atoms, 36 k-points, further k-points of its own for the field's response, spin-polarised): 27 s on 16 vCPUs (AMD EPYC).", "phono3py and FourPhonon, phonon Boltzmann transport with three-phonon scattering and randomly sampled four-phonon processes, after a fit of force constants to given forces (10 atoms, 729 three-phonon q-points): 66 s on 16 vCPUs (AMD EPYC).", "Together these used 3.6 vCPU-hours."]}}